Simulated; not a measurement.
{"series": "AlH(CH3)2* → Al(CH3)2* + H* on θ-CuAl₂(001)", "what_changes": "the layer that covers the face", "about": "These values are gathered from the members' own records, and the series may have further members that aren't given here. A pair of members is compared in the methods that have both. The methods disagree on it if two put it in opposite orders, each by more than any stated margin, and it's otherwise too close to tell if one is within that margin. Signs are counted likewise. A percentage is null where the mean size is within the margin. Agreement between methods doesn't show that they're right.", "quantities": [{"quantity": "the top above the free molecule, in eV", "methods_and_checks": ["Plane-wave PAW DFT. rev-vdW-DF2 made the structures and vibrations, from starts that learned potentials proposed, and r²SCAN+rVV10, optB88-vdW and RPBE are single points on those structures. optB88-vdW is close kin to rev-vdW-DF2, so their agreement shows little. RPBE has no dispersion, so it binds large fragments too weakly, to the slab and to each other. A star marks what is adsorbed. Energies are electronic, with no zero-point energy unless they say so. PET-MAD ran with D3 dispersion. A covered cell keeps its whole layer, and no barrier to getting through that is counted. Against 15 barriers of small molecules on Ru, Rh, Ir and NiAl, derived from measurements (three are those of functionals that match molecular beams, one of them RPBE), the mean absolute error was 0.41 eV (46% of the mean size) in rev-vdW-DF2, 0.50 (55%) in r²SCAN+rVV10, 0.35 (39%) in optB88-vdW and 0.16 (18%) in RPBE. On average rev-vdW-DF2 put the 7 from the gas 0.56 eV (77%) too low, the 5 splittings on the surface 0.29 eV (31%) too low and the 3 recombinations 0.28 eV (22%) too high. In rev-vdW-DF2, 29 differences between them of over 0.2 eV (0.87 on average) were 58% off, and 86% had the right sign. So rev-vdW-DF2 missed our pass mark (0.2 eV and 25%, with differences under 50% off and 85% right in sign). RPBE met it. Trends between faces are barely tested. No measured case had a halogen, a precursor or a large ligand, or was on Mo or a silicide. That check is of clean faces. Among spectators only two values were checked, water's binding among O on Ru and CO's barrier to burning among O on Rh (with 0.44 of a layer, against the measured 0.5), and the mean absolute error was 0.18 eV (20% of the mean size) in rev-vdW-DF2, 0.33 (37%) in r²SCAN+rVV10, 0.18 (21%) in optB88-vdW and 0.27 (30%) in RPBE. These are too few for a pass."], "members": [{"member": "none", "rev-vdW-DF2": -1.08, "r²SCAN+rVV10": -1.1, "optB88-vdW": -1.13, "RPBE": -0.57}, {"member": "iPr-amd*, 2 in the cell, or 1.1 a nm² (iPr-amd is N,N'-diisopropylacetamidinate, C8H17N2)", "rev-vdW-DF2": -1.07, "r²SCAN+rVV10": -1.09, "optB88-vdW": -1.17, "RPBE": -0.14}, {"member": "Me-amd*, 4 in the cell, or 2.2 a nm² (Me-amd is N,N'-dimethylacetamidinate, C4H9N2)", "note": "Its own record lists doubts. ", "r²SCAN+rVV10": -1.52, "optB88-vdW": -1.59, "RPBE": -0.24}, {"member": "acac*, 4 in the cell, or 2.2 a nm² (acac is acetylacetonate, C5H7O2)", "note": "Its own record lists doubts.", "rev-vdW-DF2": -0.91, "r²SCAN+rVV10": -1.2, "optB88-vdW": -0.92, "RPBE": 0.1}, {"member": "dmap*, 4 in the cell, or 2.2 a nm² (dmap is 1-dimethylamino-2-propoxide, C5H12NO)", "note": "Its own record lists doubts.", "rev-vdW-DF2": -0.83, "r²SCAN+rVV10": -0.92, "optB88-vdW": -0.94, "RPBE": -0.01}, {"member": "hfac*, 4 in the cell, or 2.2 a nm² (hfac is hexafluoroacetylacetonate, C5HO2F6)", "note": "Its own record lists doubts.", "rev-vdW-DF2": -0.89, "r²SCAN+rVV10": -1.16, "optB88-vdW": -0.97, "RPBE": 0.27}, {"member": "CH3*, 10 in the cell, or 6.8 a nm²", "note": "Its own record lists doubts. ", "rev-vdW-DF2": -0.24, "r²SCAN+rVV10": -0.51, "optB88-vdW": -0.19, "RPBE": 1.28}, {"member": "I*, 10 in the cell, or 6.8 a nm²", "note": "Its own record lists doubts. ", "rev-vdW-DF2": -0.38, "r²SCAN+rVV10": -0.3, "optB88-vdW": -0.44, "RPBE": 0.61}, {"member": "Cl*, 14 in the cell, or 9.6 a nm²", "note": "Its own record lists doubts. ", "r²SCAN+rVV10": -1.11, "optB88-vdW": -1.22, "RPBE": -0.13}, {"member": "Al*, 23 in the cell, or 15.7 a nm²", "note": "Its own record lists doubts.", "rev-vdW-DF2": -1.05, "r²SCAN+rVV10": -1.25, "optB88-vdW": -1.05, "RPBE": -0.49}, {"member": "Cu*, 32 in the cell, or 21.9 a nm²", "note": "Its own record lists doubts. ", "rev-vdW-DF2": -2.01, "r²SCAN+rVV10": -2.92, "optB88-vdW": -1.77, "RPBE": -0.63}]}]}